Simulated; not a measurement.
{"formula": "LaMgCu2", "space_group": "R-3m", "property": "optical response and colour of a metal", "method": {"name": "r²SCAN", "program": "dft", "known_error": "In our tests on 21 metals, its reflectance near 633 nm missed the measured one by 4 percentage points in the median, but by 19 to 28 in copper, TiN and AuAl₂, and in an earlier test by 38 in VN."}, "notes": ["The spectrum is that of independent particles, without local fields or spin–orbit coupling. The free electrons' damping isn't calculated, but taken as 0.1 eV. The transitions between bands are smeared by 0.1 eV, and their lifetimes, which would smooth peaks and dips, are left out.", "A reflectance is a flat surface's at normal incidence, and the colour is that of its mirror reflection in daylight. They and ε are means over polarisations. The film is free-standing and has that mean ε, and the sunlight is AM1.5G. The sphere is far smaller than the wavelength, and a value for a range is a mean over photon energy.", "r²SCAN puts the filled d bands of Cu too high, so any transitions from them begin too low, in a true metal by some tenths of an eV. r²SCAN misplaces the f levels of La, so the transitions from or to them are unreliable.", "The lowest plasmon is taken as the first energy at which ε₁ rises through zero with an ε₂ under 2, or under 5 if that zero is sharp. The strongest peak of energy loss can lie far higher. Over 8 eV ε₁ often grazes zero, so the plasmon can be many eV wide, and another zero could have counted. Its energy hasn't been tested against measurement."], "values": {"unscreened_plasma_energy_of_free_electrons_eV": 4.89, "least_unscreened_plasma_energy_over_polarisations_eV": 3.18, "polarisation_of_plasmon_and_onset": "across c", "lowest_plasmon_eV": 11.64, "interband_onset_eV": null, "reflectance_percent": {"450 nm": 48, "550 nm": 57, "633 nm": 60, "650 nm": 60}, "permittivity_at_633_nm": {"ε1": -6.3, "ε2": 16}, "interband_ε2": {"0.5 eV": 34, "0.75 eV": 35, "1 eV": 25, "1.25 eV": 24, "1.5 eV": 20, "2 eV": 15, "3 eV": 9.5, "5 eV": 7.1}, "plasmonic_quality_−ε1/ε2_at_633_nm": 0.4, "colour_CIELAB": {"L*": 80, "a*": 0, "b*": 8, "C*": 8}, "sunlight_absorbed_by_an_opaque_piece_percent": 38, "daylight_through_a_10_nm_film_percent": 33, "width_of_hyperbolic_range_eV": 0.0, "absorption_of_a_small_sphere_in_water_um2_per_um3": {"400 to 700 nm": 25, "700 to 1350 nm": 5.4}, "mean_interband_ε2_from_800_to_2500_nm": 28}, "structure": {"cell": {"a": 4.543, "c": 14.048}, "sites": [["La", "3a", 0, 0, 0], ["Mg", "3b", 0, 0, 0.5], ["Cu", "6c", 0, 0, 0.2046]], "relaxed_in": "r²SCAN", "starting_structure": "a calculated one from the Alexandria database"}, "ground_state": {"method": "r²SCAN", "program": "dft", "energy_above_hull_meV_per_atom": 29, "magnetic_order": "none"}, "notes_on_the_results": {"notes": ["The free electrons' plasma energy is 4.89 eV (5.6 across c and 3.2 along c). The plasmon is given for light polarised across c, where the crystal conducts best. That polarisation's ε₁ first rises through zero at 4.14 eV, but with an ε₂ of 4.2 that is too damped to count as a plasmon. With such a loss a zero counts only if its width is under a fifth of its energy, and this one's width is 1.48 eV. The lowest zero that is sharp, or has little loss, is the plasmon at 11.64 eV.", "Up to 8 eV, the mean ε₂ of the transitions between bands has local peaks of 37 at 0.6 eV and 7.3 at 4.8 eV. For light polarised across c, the ε₂ of the transitions between bands is already over 1 at 0.3 eV, the lowest energy that is looked at, so no onset is given. A clear window, in which it stays under 1 just above the plasmon, is looked for only where the plasmon lies under 5 eV.", "Between 0.5 and 5 eV, a small sphere of it in water absorbs with its most prominent peak at 4.00 eV, where its cross-section for each volume is 63 μm² per μm³ and ε is −0.58 + 4.6i for the polarisation that absorbs most. The sphere's plasmon needs ε₁ near −3.5 and a small ε₂.", "From 0.45 eV to 1.66 eV, ε₁ is negative for one polarisation and positive for another, and that is the widest of several such stretches. But to count as hyperbolic it has to be larger in size than ε₂ in both, and no such range is 0.05 eV wide. Within that stretch it comes nearest at 1.07 eV, where ε is −25 + 22i across c and 16 + 32i along c."]}, "run_times": {"this_property": ["r²SCAN single point with independent-particle optics (4 atoms, 800 k-points, 67 bands, k·p interpolation between the k-points): 47 s on 4 vCPUs (Intel Xeon)."]}}